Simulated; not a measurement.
{"formula": "Au3Zn7", "space_group": "C2/m", "property": "optical response and colour of a metal", "method": {"name": "r²SCAN", "program": "dft", "known_error": "In our tests on 21 metals, its reflectance near 633 nm missed the measured one by 4 percentage points in the median, but by 19 to 28 in copper, TiN and AuAl₂, and in an earlier test by 38 in VN."}, "notes": ["The spectrum is that of independent particles, without local fields or spin–orbit coupling. The free electrons' damping isn't calculated, but taken as 0.1 eV. The transitions between bands are smeared by 0.1 eV, and their lifetimes, which would smooth peaks and dips, are left out.", "A reflectance is a flat surface's at normal incidence, and the colour is that of its mirror reflection in daylight. They and ε are means over polarisations. The film is free-standing and has that mean ε, and the sunlight is AM1.5G. The sphere is far smaller than the wavelength, and a value for a range is a mean over photon energy.", "r²SCAN puts the filled d bands of Au too high, so any transitions from them begin too low, in a true metal by some tenths of an eV.", "The lowest plasmon is taken as the first energy at which ε₁ rises through zero with an ε₂ under 2, or under 5 if that zero is sharp. The strongest peak of energy loss can lie far higher. Over 8 eV ε₁ often grazes zero, so the plasmon can be many eV wide, and another zero could have counted. Its energy hasn't been tested against measurement."], "structure": {"cell": {"a": 14.173, "b": 3.933, "c": 5.543, "beta": 103.52}, "sites": [["Au", "2a", 0, 0, 0], ["Au", "4i", 0.1968, 0, 0.6241], ["Zn", "2c", 0, 0, 0.5], ["Zn", "4i", 0.1989, 0, 0.1083], ["Zn", "4i", 0.3979, 0, 0.6948], ["Zn", "4i", 0.4036, 0, 0.2024]], "relaxed_in": "r²SCAN", "starting_structure": "a calculated one from the Alexandria database"}, "values": {"unscreened_plasma_energy_of_free_electrons_eV": 8.49, "least_unscreened_plasma_energy_over_polarisations_eV": 8.11, "polarisation_of_plasmon_and_onset": "none, as they are those of the mean ε", "lowest_plasmon_eV": 11.26, "interband_onset_eV": null, "reflectance_percent": {"450 nm": 77, "550 nm": 79, "633 nm": 81, "650 nm": 81}, "permittivity_at_633_nm": {"ε1": -25, "ε2": 18}, "interband_ε2": {"0.5 eV": 93, "0.75 eV": 40, "1 eV": 35, "1.25 eV": 32, "1.5 eV": 26, "2 eV": 16, "3 eV": 6.7, "5 eV": 3.4}, "plasmonic_quality_−ε1/ε2_at_633_nm": 1.4, "colour_CIELAB": {"L*": 91, "a*": 0, "b*": 2, "C*": 2}, "sunlight_absorbed_by_an_opaque_piece_percent": 17, "daylight_through_a_10_nm_film_percent": 20, "width_of_hyperbolic_range_eV": 0.0, "absorption_of_a_small_sphere_in_water_um2_per_um3": {"400 to 700 nm": 11, "700 to 1350 nm": 1.8}, "mean_interband_ε2_from_800_to_2500_nm": 39}, "ground_state": {"method": "r²SCAN", "program": "dft", "energy_above_hull_meV_per_atom": 42, "magnetic_order": "none"}, "notes_on_the_results": {"notes": ["The free electrons' plasma energy is 8.49 eV (8.7 at 29° from c, 8.6 along b and 8.1 at 16° from a). With the transitions between bands, the lowest plasmon lies at 11.26 eV, where the mean ε₁ rises through zero and ε₂, with the free electrons' part, is 1.8.", "The mean ε₂ of the transitions between bands is already over 1 at 0.3 eV, the lowest energy that is looked at, so no onset is given. A clear window, in which it stays under 1 just above the plasmon, is looked for only where the plasmon lies under 5 eV.", "At 633 nm, depending on the polarisation, the reflectance runs from 80 to 82%, a contrast of 2 points.", "The absorption of a small sphere of it in water has no strong, clear peak between 0.5 and 5 eV, but rises to 152 μm² per μm³ by 5 eV. The sphere's plasmon needs ε₁ near −3.5 and a small ε₂."]}, "run_times": {"this_property": ["r²SCAN single point with independent-particle optics (10 atoms, 450 k-points, 119 bands, k·p interpolation between the k-points): 69 s on 16 vCPUs (AMD EPYC)."]}}